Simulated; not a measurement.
{"formula": "Al2SbO6", "space_group": "P4_2/mnm", "property": "relaxed structure and formation energy", "method": {"name": "r²SCAN", "program": "dft", "known_error": "On oxides and halides in our tests, it missed measured formation enthalpies by 0.07 eV per atom and volumes by 1% on average. Its competing phases and elements may have used any of our builds. Put on one zero, their energies agreed within 0.13 meV per atom in nine of ten, but about one magnetic run in fifty ended in another state."}, "notes": ["A learned potential took the relaxation's first steps, and DFT finished it. No distortion of lower symmetry was looked for, except any that an order of spins or orbitals brings, so the crystal may be unstable against one.", "The values with spin–orbit coupling rest on a further run, with no atom moved and the spins started along c. All the others leave it out.", "The hull is built from a list of measured and predicted phases of these elements, in the same method. Most of those were relaxed by a learned potential and then loosely by DFT, which in a few left the potential's cell as it was.", "The states at the Fermi level are averaged over about 0.1 eV.", "A label such as O1 counts that element's sites, in the structure's order.", "The formation energy is relative to fcc Al, rhombohedral Sb and O₂ molecules.", "Our list of phases has no other structure of this formula, so none was compared.", "r²SCAN can give a metal moments that are too large, or that the real one lacks, and can choose the wrong order."], "caution": "Some of these results are doubtful; see the notes after them.", "structure": {"cell": {"a": 4.488, "c": 8.794}, "sites": [["Al", "4e", 0, 0, 0.3355], ["Sb", "2a", 0, 0, 0], ["O", "4f", 0.3102, 0.3102, 0], ["O", "8j", 0.3, 0.3, 0.3267]], "relaxed_in": "r²SCAN", "before_relaxation": {"source": "a calculated one from the Alexandria database", "space_group": "P4_2/mnm", "cell": {"a": 4.539, "c": 8.884}, "sites": [["Al", "4e", 0, 0, 0.3351], ["Sb", "2a", 0, 0, 0], ["O", "4f", 0.3115, 0.3115, 0], ["O", "8j", 0.3001, 0.3001, 0.3265]]}}, "values": {"formation_energy_eV_per_atom": -2.355, "energy_above_hull_meV_per_atom": 108, "cohesive_energy_eV_per_atom": 5.33, "band_gap_eV": 0.0, "states_at_fermi_level_per_eV_per_atom": 0.41, "unenhanced_sommerfeld_coefficient_mJ_per_K2_per_mol_of_atoms": 0.97, "density_g_per_cm3": 5.09, "volume_Å3_per_atom": 9.84, "magnetic_order": "ferromagnetic", "kind_of_order_is_decided_in_this_method": false, "net_moment_μB_per_formula_unit": 0.89, "formation_energy_with_spin_orbit_eV_per_atom": -2.351, "band_gap_with_spin_orbit_eV": 0.0, "states_at_fermi_level_with_spin_orbit_per_eV_per_atom": 0.41, "dimensions_of_bonding": 3, "is_polar": false, "nearest_neighbours_Å": {"Al–O": 1.88, "Sb–O": 1.97}, "neighbours": {"Al": "6 O (2 at 1.88 and 4 at 1.91 Å) [AlO₆ octahedron, angles 80 to 99°]", "Sb": "6 O (2 at 1.97 and 4 at 1.98 Å) [SbO₆ octahedron, angles 80 to 100°]", "O1": "2 Al at 1.88 Å and 1 Sb at 1.97 Å", "O2": "2 Al at 1.91 Å and 1 Sb at 1.98 Å"}, "shortest_distances_of_other_pairs_Å": {"Al–Al": 2.89, "Al–Sb": 2.95}, "lowest_mixture_of_other_formulas": [{"formula": "AlSbO4", "space_group": "I4_1md", "share_of_atoms": 0.667, "formation_energy_eV_per_atom": -2.314, "structure_is_from": "OQMD"}, {"formula": "Al2O3", "space_group": "R-3c", "share_of_atoms": 0.278, "formation_energy_eV_per_atom": -3.308, "structure_is_from": "the Materials Project"}, {"formula": "O2", "space_group": "C2/m", "share_of_atoms": 0.056, "formation_energy_eV_per_atom": -0.028, "structure_is_from": "the Materials Project"}], "energy_above_that_mixture_meV_per_atom": 108}, "notes_on_the_results": {"notes": ["Through its 6 O, Al shares edges with 1 Al and 1 Sb, and corners with 4 Al (Al–O–Al 134°) and 4 Sb. Through its 6 O, Sb shares edges with 2 Al, and corners with 8 Al.", "The magnetic order is undecided, since a rougher run with opposed spins, which are slight within the atomic spheres, ended near or below parallel spins and wasn't followed up.", "The crystal's carriers and moments are those of holes in its anions' p bands. A functional without exact exchange spreads such holes too far, and so can a hybrid on the same symmetric structure. A real crystal would probably trap them, on single anions or in bonds between two, and not be a magnetic metal."]}, "run_times": {"relaxation_and_ground_state": ["The learned potential PET-MAD, first guess at the structure, which DFT may not use (18 atoms): 16 s on 4 vCPUs (AMD EPYC).", "r²SCAN single point, 12 runs (18 atoms): from 7 s (100 k-points, light settings) to 23 s (100 k-points, spin-polarised, light settings) on 4 vCPUs (AMD EPYC), summing to 3.1 min.", "r²SCAN single point, 24 runs (spin-polarised): from 7 s to 21 s (both of those: 18 atoms, 100 k-points, light settings) on 16 vCPUs (AMD EPYC), summing to 4.5 min.", "r²SCAN relaxation, 2 runs (18 atoms, 216 k-points, 5 steps): 9 s and 12 s (spin-polarised) on 16 vCPUs (AMD EPYC).", "r²SCAN single point with band energies, 2 runs (18 atoms, 486 k-points, spin-polarised): 12 s (bands at 3 k-points) and 18 s (bands at 126 k-points) on 16 vCPUs (AMD EPYC).", "r²SCAN single point with density of states (18 atoms, 128 k-points, 1,024-point k-mesh for the density of states, spin-polarised): 15 s on 16 vCPUs (AMD EPYC).", "r²SCAN+SOC single point with density of states (18 atoms, 128 k-points, 1,024-point k-mesh for the density of states): 32 s on 16 vCPUs (AMD EPYC).", "Together these used 1.9 vCPU-hours."]}}